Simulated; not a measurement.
{"formula": "RbCoH4", "space_group": "C2/m", "property": "Bader charges", "method": {"name": "r²SCAN, with Bader's analysis of the density", "program": "our DFT code", "known_error": "In our tests on over 100 crystals, our DFT code's and VASP's mean charges of an element differed by 0.01 e in the median, and by about 0.3 e at most, in perchlorates, where our DFT code's match a calculation with all the electrons."}, "notes": ["Sites are numbered by element in the order of the structure's list, and are given only where an element's atoms differ by 0.05 e or more.", "A Bader charge is not an oxidation state: in a salt it's usually smaller, and in an alloy it also counts how the atoms share the space.", "Our own script averages the atoms' charges, and gives any maximum of the density on a bond between two like atoms of a non-metal or metalloid to those atoms.", "The remaining notes are on the crystal's structure and ground state.", "r²SCAN puts the magnetic metals Cr, Fe and Co too low in energy beside many of their compounds, so this crystal's energy above the hull may be too high."], "structure": {"cell": {"a": 11.977, "b": 5.907, "c": 4.418, "beta": 109.87}, "sites": [["Rb", "4i", 0.1742, 0, 0.1049], ["Co", "4i", 0.4583, 0, 0.7114], ["H", "4g", 0, 0.311, 0], ["H", "4i", 0.3404, 0, 0.7469], ["H", "8j", 0.0873, 0.3339, 0.5597]], "relaxed_in": "r²SCAN", "starting_structure": "a calculated one from the Alexandria database"}, "values": {"mean_charges_e": {"Rb": 0.82, "Co": 0.51, "H": -0.33}, "charges_of_unlike_sites_e": {"H1": -0.4, "H2": -0.32, "H3": -0.31}, "mean_basin_volumes_Å3": {"Rb": 27.7, "Co": 11.4, "H": 8.6}}, "ground_state": {"method": "r²SCAN", "program": "our DFT code", "energy_above_hull_meV_per_atom": 94, "magnetic_order": "none"}, "notes_on_the_results": {"notes": ["The remaining notes are on the crystal's structure and ground state.", "At its size, the gap in r²SCAN is typically 20 to 40% too narrow, by our tests, and can be under half the real one."]}, "run_times": {"this_property": ["Our DFT code, r²SCAN single point with Bader charges (12 atoms, 270 k-points): 26 s on 4 vCPUs (Intel Xeon)."]}}